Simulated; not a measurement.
{"material": "amorphous Ga₂₆Ge₁₂Te₆₂", "nominal_atomic_percent": {"Ga": 26.0, "Ge": 12.0, "Te": 62.0}, "how_its_cells_were_made": "A learned potential (a NEP) cooled 6 melts of about 100 atoms (starting temperature 1200 K) at 0.7 K/ps, under 0.3 GPa, and another, PET-MAD, annealed them. VASP, in r²SCAN+rVV10 without spin, then relaxed each glass's atoms and volume at 0 K. The melts were cooled under a load, which was chosen to bring six trial glasses near their measured densities. So fast a quench leaves more disorder than a real glass has, and the composition may really crystallise or unmix.", "cell": "Number 1 of 6. One cell's values scatter about the glass's.", "atoms_in_the_cell": {"Ga": 26, "Ge": 12, "Te": 62}, "structure": {"method": "A learned potential's quench, last relaxed in r²SCAN+rVV10 by our DFT code.", "cubic_cell_side_angstrom": 14.87, "positions_angstrom": {"Ga": [[10.11, 9.8, 2.94], [9.56, 3.86, 7.44], [0.05, 5.96, 14.38], [12.38, 5.81, 12.27], [1.64, 6.54, 2.22], [2.81, 9.12, 0.33], [4.59, 3.56, 1.74], [2.25, 3.34, 9.4], [3.36, 0.51, 2.01], [5.78, 7.58, 8.79], [10.37, 2.8, 14.63], [8.64, 0.25, 6.82], [13.02, 12.63, 10.13], [11.48, 11.08, 14.35], [14.17, 5.67, 8.62], [14.76, 9.58, 8.79], [10.69, 0.86, 9.38], [12.57, 6.51, 3.67], [3.34, 10.53, 6.35], [4.69, 5.96, 11.3], [5.27, 12.2, 0.15], [8.61, 6.77, 4.51], [13.71, 13.55, 14.83], [5.25, 13.28, 5.74], [11.05, 14.41, 1.93], [8.16, 8.2, 8.36]], "Ge": [[6.66, 8.93, 12.6], [0.3, 3.4, 6.19], [9.51, 10.58, 10.99], [13.46, 11.91, 3.19], [7.35, 0.87, 0.77], [9.47, 11.81, 8.87], [5.11, 6.91, 3.22], [2.77, 14.61, 7.9], [11.59, 7.11, 0.67], [2.22, 12.77, 13.69], [2.11, 6.87, 6.65], [5.38, 0.89, 13.89]], "Te": [[7.76, 9.09, 3.82], [3.42, 1.08, 10.0], [4.58, 8.16, 6.49], [6.53, 5.94, 13.2], [0.21, 14.64, 7.59], [4.57, 13.41, 12.67], [1.79, 0.86, 4.09], [3.11, 2.19, 14.8], [7.75, 13.44, 5.09], [12.41, 9.07, 4.01], [3.16, 4.9, 3.55], [11.91, 6.31, 9.7], [11.85, 12.05, 7.81], [10.24, 5.39, 13.8], [12.2, 9.04, 8.6], [8.85, 1.22, 13.0], [13.61, 7.88, 13.28], [10.29, 5.6, 2.85], [4.01, 0.87, 5.81], [2.93, 4.3, 7.05], [12.94, 2.28, 14.68], [6.01, 5.03, 9.25], [0.1, 12.67, 5.54], [2.56, 4.56, 11.65], [0.72, 10.01, 6.24], [14.19, 3.86, 12.8], [4.5, 8.66, 10.86], [5.67, 1.44, 2.98], [9.75, 1.78, 2.25], [6.63, 5.1, 4.45], [14.25, 5.17, 2.02], [6.48, 5.36, 1.21], [8.02, 10.55, 7.16], [12.55, 0.13, 10.97], [7.46, 2.5, 6.69], [1.8, 9.04, 2.77], [9.79, 9.26, 0.34], [0.58, 11.7, 10.1], [2.86, 12.81, 1.38], [4.34, 11.48, 4.16], [13.84, 10.96, 0.65], [8.94, 8.04, 10.86], [11.63, 3.13, 5.92], [9.96, 3.27, 9.96], [2.63, 6.46, 14.61], [8.44, 14.19, 9.38], [7.7, 11.59, 12.43], [14.51, 3.08, 8.88], [7.39, 13.12, 1.29], [1.7, 10.27, 13.15], [11.06, 13.68, 14.27], [9.65, 6.51, 6.92], [13.71, 14.66, 2.39], [1.29, 7.34, 9.25], [0.46, 14.5, 13.02], [14.06, 6.01, 5.95], [4.25, 12.36, 8.13], [12.0, 10.63, 11.8], [10.79, 12.37, 3.64], [5.43, 9.58, 0.31], [6.47, 2.23, 11.91], [11.34, 0.5, 6.73]]}}, "density": {"method": "The volume that VASP's r²SCAN+rVV10 gave after the learned potential's quench.", "known_error": "It was about 4% under the measured density in 32 chalcogenide glasses and films.", "g_per_cm3": 5.35}, "thermal_conductivity": {"method": "Calculated by the harmonic theory of Allen and Feldman, in r²SCAN+rVV10 without spin, by our plane-wave PAW DFT code. That relaxed the cell's atoms again at its volume, to 0.003 eV/Å, and found its force constants by perturbation theory, at 420 eV and Γ. They were interpolated to 4×4×4 wavevectors. The long-ranged forces of the Born charges are left out in this cell, where the filled and empty levels at that k-point, which may be a defect's, lie within 0.5 eV, and the levels there are smeared by 0.05 eV. A mode's diffusivity sums its couplings to the others by the heat flux, and we gave that sum's delta function a Gaussian's standard deviation of 0.33 meV, which is four spacings of the lower half of the modes. The modes have Bose–Einstein statistics, and the structure is frozen at every temperature. Anharmonicity, the long free paths of sound waves, any electrons' heat and a film's interfaces are left out.", "known_error": "It usually reads low, and it failed its check on changes. For about 35 chalcogenide glasses and films at room temperature, it gave a median of about 0.75 of the measured value, and 0.6 to 1.15 for eight in ten. Most bulk selenides read about 0.7, as did Ge₂Sb₂Te₅, the best-measured film, while one laboratory's films and two Te-rich glasses mostly read high. It followed the changes among bulk Ge–Ga–Se glasses, but among like tellurides it did worse than assuming none. Other temperatures are unchecked, and many such glasses soften or crystallise below 600 K.", "at_300_k_w_per_m_k": 0.141, "along_x_y_and_z_at_300_k_w_per_m_k": [0.133, 0.157, 0.132], "by_temperature_w_per_m_k": {"100 K": 0.131, "150 K": 0.137, "200 K": 0.139, "250 K": 0.14, "300 K": 0.141, "400 K": 0.141, "500 K": 0.142, "600 K": 0.142}}, "run_times": ["r²SCAN+rVV10 relaxation, perturbation theory and Allen–Feldman sums in our DFT code (100 atoms): 3,994 s on 16 vCPUs (AMD EPYC)."]}